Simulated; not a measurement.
{"formula": "Sc6NS2", "space_group": "P2_1/c", "property": "optical response and colour of a metal", "method": {"name": "r²SCAN", "program": "dft", "known_error": "In our tests on 21 metals, its reflectance near 633 nm missed the measured one by 4 percentage points in the median, but by 19 to 28 in copper, TiN and AuAl₂, and in an earlier test by 38 in VN."}, "notes": ["The spectrum is that of independent particles, without local fields or spin–orbit coupling. The free electrons' damping isn't calculated, but taken as 0.1 eV. The transitions between bands are smeared by 0.1 eV, and their lifetimes, which would smooth peaks and dips, are left out.", "A reflectance is a flat surface's at normal incidence, and the colour is that of its mirror reflection in daylight. They and ε are means over polarisations. The film is free-standing and has that mean ε, and the sunlight is AM1.5G. The sphere is far smaller than the wavelength, and a value for a range is a mean over photon energy.", "The lowest plasmon is taken as the first energy at which ε₁ rises through zero with an ε₂ under 2, or under 5 if that zero is sharp. The strongest peak of energy loss can lie far higher. Over 8 eV ε₁ often grazes zero, so the plasmon can be many eV wide, and another zero could have counted. Its energy hasn't been tested against measurement."], "structure": {"cell": {"a": 5.881, "b": 6.405, "c": 9.966, "beta": 120.28}, "sites": [["Sc", "4e", 0.0768, 0.0323, 0.2401], ["Sc", "4e", 0.2095, 0.6924, 0.0647], ["Sc", "4e", 0.3731, 0.1821, 0.0517], ["N", "2a", 0, 0, 0], ["S", "4e", 0.3408, 0.1259, 0.7774]], "relaxed_in": "r²SCAN", "starting_structure": "a calculated one from the Alexandria database"}, "values": {"unscreened_plasma_energy_of_free_electrons_eV": 1.87, "least_unscreened_plasma_energy_over_polarisations_eV": 1.41, "polarisation_of_plasmon_and_onset": "in the direction in which the crystal conducts best", "lowest_plasmon_eV": 12.67, "interband_onset_eV": null, "reflectance_percent": {"450 nm": 37, "550 nm": 41, "633 nm": 47, "650 nm": 48}, "permittivity_at_633_nm": {"ε1": -0.76, "ε2": 12}, "interband_ε2": {"0.5 eV": 46, "0.75 eV": 29, "1 eV": 24, "1.25 eV": 21, "1.5 eV": 16, "2 eV": 11, "3 eV": 6.9, "5 eV": 7.0}, "plasmonic_quality_−ε1/ε2_at_633_nm": 0.06, "colour_CIELAB": {"L*": 71, "a*": 0, "b*": 6, "C*": 6}, "sunlight_absorbed_by_an_opaque_piece_percent": 52, "daylight_through_a_10_nm_film_percent": 39, "width_of_hyperbolic_range_eV": 0.0, "absorption_of_a_small_sphere_in_water_um2_per_um3": {"400 to 700 nm": 23, "700 to 1350 nm": 7.5}, "mean_interband_ε2_from_800_to_2500_nm": 26}, "ground_state": {"method": "r²SCAN", "program": "dft", "energy_above_hull_meV_per_atom": 81, "magnetic_order": "none"}, "notes_on_the_results": {"notes": ["The free electrons' plasma energy is 1.87 eV (2.2 at 44° from c, 1.9 along b and 1.4 at 14° from a). The plasmon is given for light polarised in the direction in which the crystal conducts best. That polarisation's ε₁ first rises through zero at 0.99 eV, but with an ε₂ of 21 that is too damped to count as a plasmon. The lowest zero that is sharp, or has little loss, is the plasmon at 12.67 eV.", "For light polarised in the direction in which the crystal conducts best, the ε₂ of the transitions between bands is already over 1 at 0.3 eV, the lowest energy that is looked at, so no onset is given. A clear window, in which it stays under 1 just above the plasmon, is looked for only where the plasmon lies under 5 eV.", "At 633 nm, by axis, ε is −2.3 + 11i nearly perpendicular to the ab plane, −0.56 + 11i along b and 0.60 + 14i at 3° from a. Depending on the polarisation, the reflectance runs from 45 to 48%, a contrast of 3 points.", "The absorption of a small sphere of it in water has no strong, clear peak between 0.5 and 5 eV, but rises to 54 μm² per μm³ by 5 eV. The sphere's plasmon needs ε₁ near −3.5 and a small ε₂.", "From 1.22 eV to 2.16 eV, ε₁ is negative for one polarisation and positive for another, and that is the widest of several such stretches. But to count as hyperbolic it has to be larger in size than ε₂ in both, and no such range is 0.05 eV wide. Within that stretch it comes nearest at 1.44 eV, where ε is −2.2 + 17i along b and 2.5 + 15i at 14° from a."]}, "run_times": {"this_property": ["r²SCAN single point with independent-particle optics (18 atoms, 200 k-points, 100-point k-mesh for the optics, 239 bands, k·p interpolation between the k-points): 1.7 min on 16 vCPUs (AMD EPYC)."]}}